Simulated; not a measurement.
{"formula": "MgNiSn4", "space_group": "I4/mcm", "property": "plasma frequency and Fermi velocity", "method": {"name": "r²SCAN", "program": "The DFT code and BoltzTraP2 26.3.1", "known_error": "In our tests on 28 metals, its plasma frequencies missed the measured ones by 13% in the median and were mostly too high, most of all in the magnets Fe and FeSn, at 1.7 and 2.6 times the measured."}, "notes": ["BoltzTraP2 interpolated the bands from 520 irreducible k-points. The sums over the Fermi surface are at 300 K, without spin–orbit coupling. The plasma frequency is Drude's, unscreened. All electrons are taken to have one mean free path λ, which isn't calculated. Correlations that make electrons heavier are left out.", "The remaining notes are on the crystal's structure and ground state.", "r²SCAN puts grey tin, the reference for Sn, about 0.1 eV per atom too far below white tin, the metal (against the real difference in Mehl et al., arXiv:2010.07168). So a metal's formation energy can be about 0.1 eV too high for each Sn atom, as our fit to measured intermetallics also finds, with a wide scatter. That changes its energy above the hull only where elemental Sn is a competing phase."], "values": {"plasma_frequency_eV": 5.19, "rms_fermi_velocity_1e5_m_per_s": 8.07, "resistivity_times_mean_free_path_1e-16_ohm_m2": 15.8, "lowest_plasma_frequency_eV": 4.65, "highest_plasma_frequency_eV": 6.14, "resistivity_times_mean_free_path_along_best_axis_1e-16_ohm_m2": 11.5, "resistivity_times_mean_free_path_along_worst_axis_1e-16_ohm_m2": 19.4}, "structure": {"cell": {"a": 6.547, "c": 12.565}, "sites": [["Mg", "4c", 0, 0, 0], ["Ni", "4a", 0, 0, 0.25], ["Sn", "16l", 0.1627, 0.6627, 0.1456]], "relaxed_in": "r²SCAN", "starting_structure": "a calculated one from the Alexandria database"}, "ground_state": {"method": "r²SCAN", "program": "dft", "energy_above_hull_meV_per_atom": 142, "magnetic_order": "none"}, "notes_on_the_results": {"notes": ["The plasma frequency is 4.65 eV in the ab plane and 6.14 along c, with a root mean square of 5.19. On their own k-mesh, these sums have 0.36 states per eV and atom at the Fermi level.", "The resistivity times λ is 19.4 × 10⁻¹⁶ Ω m² in the ab plane and 11.5 along c, with a harmonic mean of 15.8."]}, "run_times": {"this_property": ["r²SCAN single point with band energies (12 atoms, 200 k-points, bands at 30 k-points): 20 s on 4 vCPUs (AMD EPYC).", "r²SCAN single point with band energies, 6 runs (12 atoms, 200 k-points): from 14 s (bands at 84 k-points) to 31 s (bands at 520 k-points) on 16 vCPUs (AMD EPYC), summing to 2.4 min.", "BoltzTraP2, band interpolation and Boltzmann transport, 4 runs (12 atoms): from 7 s (7 bands, 30 irreducible k-points) to 9 s (8 bands, 520 irreducible k-points) on 4 vCPUs (Intel Xeon), summing to 32 s.", "Together these used 41 vCPU-minutes."]}}